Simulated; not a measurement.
{"formula": "Ba4Ag2Zn", "space_group": "I4/mmm", "property": "Bader charges", "method": {"name": "r²SCAN, with Bader's analysis of the density", "program": "our DFT code", "known_error": "In our tests on over 100 crystals, our DFT code's and VASP's mean charges of an element differed by 0.01 e in the median, and by about 0.3 e at most, in perchlorates, where our DFT code's match a calculation with all the electrons."}, "notes": ["A Bader charge is not an oxidation state: in a salt it's usually smaller, and in an alloy it also counts how the atoms share the space.", "Our own script averages the atoms' charges, and gives any maximum of the density on a bond between two like atoms of a non-metal or metalloid to those atoms.", "Electrons between the atoms, as in an electride, count as an atom's unless the density has a maximum there."], "values": {"mean_charges_e": {"Ba": 1.0, "Ag": -1.35, "Zn": -1.31}, "mean_basin_volumes_Å3": {"Ba": 35.3, "Ag": 43.3, "Zn": 42.6}}, "structure": {"cell": {"a": 8.135, "c": 8.172}, "sites": [["Ba", "8f", 0.25, 0.25, 0.25], ["Ag", "4c", 0, 0.5, 0], ["Zn", "2a", 0, 0, 0]], "relaxed_in": "r²SCAN", "starting_structure": "a calculated one from the Alexandria database"}, "ground_state": {"method": "r²SCAN", "program": "our DFT code", "energy_above_hull_meV_per_atom": 63, "magnetic_order": "none"}, "run_times": {"this_property": ["Our DFT code, r²SCAN single point with Bader charges (7 atoms, 7×7×7 k-mesh, spin-polarised): 2.1 min on 4 vCPUs (AMD EPYC)."]}}